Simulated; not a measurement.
{"series": "recombinative desorption, as the face changes (reaction: CH₃* + H* → CH₄(g); crystal: diamond; cover of the other sites: H)", "what_changes": "the face", "about": "These values are gathered from the members' own records, and the series may have further members that aren't given here. A pair of members is compared in the methods that have both. The methods disagree on it if two put it in opposite orders, each by more than any stated margin, and it's otherwise too close to tell if one is within that margin. Signs are counted likewise. A percentage is null where the mean size is within the margin. Agreement between methods doesn't show that they're right.", "quantities": [{"quantity": "the largest rise on the whole way from the reactants to the products, any desorption included, in eV", "methods_and_checks": ["Plane-wave PAW DFT on slabs in the DFT code, with no zero-point terms. A learned potential proposed the structures, r²SCAN+rVV10 converged them, and any other method is a single point on those. This sort of step missed our check against measurements. Against 6 measured barriers to the desorption of H₂ from Si, Ge and diamond, and of HCl and HBr from Ge, with zero-point terms added and the lowest of our mechanisms for each, r²SCAN+rVV10 was off by 0.33 eV on average (15% of their mean size), and too high in 4. On the same structures the error was 0.34 eV (15%) in HSE06-D3(BJ), 0.43 eV (19%) in rev-vdW-DF2, 0.49 eV (21%) in RPBE. Of 8 differences over 0.3 eV between those cases, r²SCAN+rVV10 had the right sign in 8, and was off by 0.63 eV (39%) on average. Most of the references rest on desorption peaks with an assumed prefactor, and are uncertain by about 15%. The largest misses, on diamond, are each for one mechanism. RPBE has no dispersion term, so can put a state that dispersion binds, as it does a large adsorbed molecule, far too high. The methods' agreement is therefore also counted without it. A value “on a cluster” is a hybrid's on the slab, corrected to the named method on a cluster that is cut from it, and so isn't independent of that hybrid's."], "members": [{"member": "(001)-2×1, at the two atoms of one dimer (C–CH₃ and C–H)", "note": "Its own record lists a doubt. One of its bonds parts where no saddle was located, so its value may be too low.", "r²SCAN+rVV10": 3.92, "HSE06-D3(BJ)": 4.17, "rev-vdW-DF2": 3.97, "RPBE": 3.63, "ωB97M-V": 4.53}, {"member": "(110), at two bonded surface atoms (C–CH₃ and C–H)", "note": "Its own record lists a doubt. One of its bonds parts where no saddle was located, so its value may be too low.", "r²SCAN+rVV10": 2.89, "HSE06-D3(BJ)": 3.2, "rev-vdW-DF2": 2.97, "RPBE": 2.62, "ωB97M-V": 3.55}], "agreement": {"margin": 0.03, "all methods but RPBE": {"on_each_member's_sign": {"agree": 2, "disagree": 0}, "on_each_pair's_order": {"agree": 1, "disagree": 0}}, "all methods": {"on_each_member's_sign": {"agree": 2, "disagree": 0}, "on_each_pair's_order": {"agree": 1, "disagree": 0}}, "HSE06-D3(BJ) against r²SCAN+rVV10": {"on_each_member's_sign": {"agree": 2, "disagree": 0}, "on_each_pair's_order": {"agree": 1, "disagree": 0}, "mean_difference": 0.28, "mean_absolute_difference_as_percent_of_the_mean_size": 8.2, "mean_absolute_difference_in_changes_between_members_as_percent_of_their_mean_size": 5.8}, "rev-vdW-DF2 against r²SCAN+rVV10": {"on_each_member's_sign": {"agree": 2, "disagree": 0}, "on_each_pair's_order": {"agree": 1, "disagree": 0}, "mean_difference": 0.065, "mean_absolute_difference_as_percent_of_the_mean_size": 1.9, "mean_absolute_difference_in_changes_between_members_as_percent_of_their_mean_size": 2.9}, "ωB97M-V against r²SCAN+rVV10": {"on_each_member's_sign": {"agree": 2, "disagree": 0}, "on_each_pair's_order": {"agree": 1, "disagree": 0}, "mean_difference": 0.635, "mean_absolute_difference_as_percent_of_the_mean_size": 18.6, "mean_absolute_difference_in_changes_between_members_as_percent_of_their_mean_size": 4.9}, "RPBE against r²SCAN+rVV10": {"on_each_member's_sign": {"agree": 2, "disagree": 0}, "on_each_pair's_order": {"agree": 1, "disagree": 0}, "mean_difference": -0.28, "mean_absolute_difference_as_percent_of_the_mean_size": 8.2, "mean_absolute_difference_in_changes_between_members_as_percent_of_their_mean_size": 1.9}}}, {"quantity": "the reaction energy, in eV", "methods_and_checks": ["Plane-wave PAW DFT on slabs in the DFT code, with no zero-point terms. A learned potential proposed the structures, r²SCAN+rVV10 converged them, and any other method is a single point on those. This sort of step missed our check against measurements. Against 6 measured barriers to the desorption of H₂ from Si, Ge and diamond, and of HCl and HBr from Ge, with zero-point terms added and the lowest of our mechanisms for each, r²SCAN+rVV10 was off by 0.33 eV on average (15% of their mean size), and too high in 4. On the same structures the error was 0.34 eV (15%) in HSE06-D3(BJ), 0.43 eV (19%) in rev-vdW-DF2, 0.49 eV (21%) in RPBE. Of 8 differences over 0.3 eV between those cases, r²SCAN+rVV10 had the right sign in 8, and was off by 0.63 eV (39%) on average. Most of the references rest on desorption peaks with an assumed prefactor, and are uncertain by about 15%. The largest misses, on diamond, are each for one mechanism. RPBE has no dispersion term, so can put a state that dispersion binds, as it does a large adsorbed molecule, far too high. The methods' agreement is therefore also counted without it. A value “on a cluster” is a hybrid's on the slab, corrected to the named method on a cluster that is cut from it, and so isn't independent of that hybrid's."], "members": [{"member": "(001)-2×1, at the two atoms of one dimer (C–CH₃ and C–H)", "note": "Its own record lists a doubt.", "r²SCAN+rVV10": 3.01, "CCSD(T) on a cluster": 3.0, "HSE06-D3(BJ)": 3.14, "rev-vdW-DF2": 2.83, "RPBE": 2.15, "ωB97M-V": 3.16}, {"member": "(110), at two bonded surface atoms (C–CH₃ and C–H)", "note": "Its own record lists a doubt.", "r²SCAN+rVV10": 1.93, "HSE06-D3(BJ)": 2.15, "rev-vdW-DF2": 1.86, "RPBE": 1.11, "ωB97M-V": 2.34}], "agreement": {"margin": 0.03, "all methods but CCSD(T) on a cluster and RPBE": {"on_each_member's_sign": {"agree": 2, "disagree": 0}, "on_each_pair's_order": {"agree": 1, "disagree": 0}}, "all methods": {"on_each_member's_sign": {"agree": 2, "disagree": 0}, "on_each_pair's_order": {"agree": 1, "disagree": 0}}, "HSE06-D3(BJ) against r²SCAN+rVV10": {"on_each_member's_sign": {"agree": 2, "disagree": 0}, "on_each_pair's_order": {"agree": 1, "disagree": 0}, "mean_difference": 0.175, "mean_absolute_difference_as_percent_of_the_mean_size": 7.1, "mean_absolute_difference_in_changes_between_members_as_percent_of_their_mean_size": 8.3}, "rev-vdW-DF2 against r²SCAN+rVV10": {"on_each_member's_sign": {"agree": 2, "disagree": 0}, "on_each_pair's_order": {"agree": 1, "disagree": 0}, "mean_difference": -0.125, "mean_absolute_difference_as_percent_of_the_mean_size": 5.1, "mean_absolute_difference_in_changes_between_members_as_percent_of_their_mean_size": 10.2}, "ωB97M-V against r²SCAN+rVV10": {"on_each_member's_sign": {"agree": 2, "disagree": 0}, "on_each_pair's_order": {"agree": 1, "disagree": 0}, "mean_difference": 0.28, "mean_absolute_difference_as_percent_of_the_mean_size": 11.3, "mean_absolute_difference_in_changes_between_members_as_percent_of_their_mean_size": 24.1}, "RPBE against r²SCAN+rVV10": {"on_each_member's_sign": {"agree": 2, "disagree": 0}, "on_each_pair's_order": {"agree": 1, "disagree": 0}, "mean_difference": -0.84, "mean_absolute_difference_as_percent_of_the_mean_size": 34.0, "mean_absolute_difference_in_changes_between_members_as_percent_of_their_mean_size": 3.7}}}]}